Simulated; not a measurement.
{"film": "amorphous InGaZnO₄", "defect": "an oxygen vacancy", "method": "Plane-wave PAW DFT in VASP 6.6.1, with the potentials In_d, Ga_d_GW, Zn, O and H, at 450 eV, in a periodic amorphous cell of about 72 metal atoms, made self-consistent at the one k-point (¼, ¼, ¼). Each run begins with a rough one in PBEsol, which in a charged cell gives a BRMIX warning, as it starts from neutral atoms. Every run is a single point at a structure that r²SCAN relaxed in our DFT code, in a cell that a learned potential had quenched. A defect's structure is a minimum from a search about one site. It needn't be the lowest there, nor its charge the stable one. The cell has one defect for about 100 O, and a uniform background cancels any charge. Its O are matched to the perfect film's by the least movement, which also names any vacant site, and a distance from the defect is from the nearest of that site and its H. r²SCAN and LAK are meta-GGAs, and HSE06 is a screened hybrid. A shift is a core electron's binding energy, as XPS sees it, less its element's mean in the perfect cell. An initial-state shift has no hole, and is that of the depth of r²SCAN's 1s level, for the metals too. A shift with the hole comes from the cost in total energy of taking an electron from one atom's O 1s, In 3d, Ga 2p or Zn 2p shell and out of the cell, while the valence electrons relax, without spin, and the atoms and the other core electrons are held. That cost less the 1s level's depth is set against its mean over eight O, or two atoms of that metal, drawn at random from the perfect cell, and the difference is added to the initial-state shift. A defect's cell is aligned with the perfect one on the levels of the half of the atoms that lie furthest from the defect. The atoms described are any hydroxyl's O, the nearest metal to any H on metal and, where electrons are trapped, the nearby metal or pair of metals whose spheres gain most s electrons in r²SCAN. Beside an H, those must also match the metals that hold the electrons in our DFT code. If that leaves no O or no metal, the most changed one is added, which is that within 4 Å whose 1s level the defect moves most, up or down. In, Ga and Zn count as bonded to O within 2.65, 2.35 and 2.5 Å, and to H within 2.45, 2.2 and 2.25, and H to O within 1.3.", "film's_making": "The film is modelled by 8 cubic, periodic and stoichiometric cells of 168 atoms, with no surface and no hydrogen of their own. A learned potential cooled each from a melt, at 10 K/ps from 1,900 to 700 K, at no pressure. r²SCAN relaxed the cells to zero pressure, though a cube keeps a shear stress of about 1 GPa, and aged them: it put a vacancy (neutral, and +2) or a proton at each O, or a hydride beside each metal atom, relaxed, undid that and relaxed again, and kept any form that was over 0.04 eV lower with no O–O or metal–metal bond. A wider search can still find lower ones. A sputtered or ALD film isn't made so, and its structure may differ.", "known_errors": "An initial-state shift can have the wrong sign beside a defect: in our first 450 or so defects, r²SCAN's hole added 0.4 to 1.0 eV at a hydroxyl, and took 0.3 to 1.0 eV from a metal with trapped electrons, 0.2 ± 0.1 from a hydride's metal and 0.1 ± 0.2 from an O beside a vacancy. Beside a charged defect that was alone, with no free carriers, the shifts would be roughly 0.2 eV higher for each positive charge and lower for each negative one, which can be 100% of them, and that isn't added. The few drawn atoms leave the zero of the shifts with a hole unsure by about 0.04 eV, or 8% of a shift of 0.5 eV. In five defects' cells, a cutoff of 600 eV or four k-points moved r²SCAN's shifts by at most 0.01 eV, or 2% of their mean size. Between gases, such shifts were within about 5% of those of PySCF with all electrons, though each metal had only two or three gases. No larger cell was tried, and no second code has repeated a film.", "lab_check": "Against hydroxyls' measured O 1s shifts in eight crystalline hydroxides and oxyhydroxides, r²SCAN's were 14% (0.16 eV) off on average, mostly too small, which passes our bar of 25%. LAK's and HSE06's were 12% off. In amorphous InGaZnO₄, ZnGa₂O₄ and ZnAl₂O₄, seven separations of O 1s from a metal's line, less the same in that metal's own oxide, were 92% (0.23 eV) off in r²SCAN, which misses that bar, though the sources themselves scatter by 0.1 to 0.3 eV. The shifts of metal–metal bonds in GaSe and InSe had the right sign and were 33% too small, but are too few for a test. No shift at a vacancy or a hydride was checked.", "series": "XPS shifts: oxygen vacancies in amorphous InGaZnO₄", "cell": {"name": "cell 1, site 157", "atoms_with_no_defect": "In24 Ga24 Zn24 O96", "side_Å": 12.93, "film's_density_g/cm³": 5.84}, "charge": "0", "metals_about_the_vacant_site_in_the_perfect_film": "GaZn2", "atoms_within_4_Å_of_the_defect_or_described_below,_by_their_numbers_in_this_cell,_xyz_in_Å": "the vacant site: 0.00 0.00 0.00; Zn 64: 1.40 -0.66 -0.51; Ga 47: -0.63 0.33 -1.55; Zn 62: -0.07 1.57 0.84; O 91: -2.46 -0.62 0.14; Zn 58: -1.76 -0.80 1.90; O 138: -0.73 0.74 2.58; O 123: -0.85 -1.31 -2.37; O 146: 2.80 0.60 -0.42; O 87: 0.66 1.24 -2.58; O 139: -1.88 2.34 0.42; O 106: 1.04 2.94 0.03; O 107: -2.30 1.07 -2.03; Zn 48: 2.02 2.09 -1.48; Ga 34: -3.06 1.09 -0.34; O 95: 2.06 -2.21 -1.61; In 5: -2.33 -2.30 -1.10; O 99: -1.09 -2.62 1.97; Zn 54: 1.12 0.38 3.45; O 124: 1.88 1.89 2.56; O 148: 1.38 -1.54 3.24; Zn 60: 3.27 1.58 1.26", "atoms": [{"line": "O 1s of atom 138", "is": "the most changed O within 4 Å", "neighbours_(and_how_many_O_each_metal_has)": "Zn at 1.97 Å (4 O), Zn at 2.04 Å (3 O), Zn at 2.07 Å (4 O), In at 2.13 Å (5 O)", "from_the_defect_Å": 2.78, "in_the_perfect_film": "Zn at 1.97 Å (4 O), Zn at 2.05 Å (4 O), Zn at 2.06 Å (5 O), In at 2.09 Å (5 O)", "moved_from_there_Å": 0.13, "initial-state_shift_in_r²SCAN_eV": 0.6, "of_which_the_change_from_the_perfect_film_eV": 0.28, "shift_with_the_hole_eV": {"r²SCAN": 0.38, "LAK": 0.38, "HSE06": 0.38}}, {"line": "Ga 2p of atom 47", "is": "a metal with a share of the trapped electrons", "neighbours": "O at 1.85, 1.88 and 1.89 Å; nearest metal Zn at 2.48 Å", "from_the_defect_Å": 1.71, "in_the_perfect_film": "O at 1.83, 1.83, 1.85 and 1.86 Å; nearest metal Ga at 2.83 Å", "moved_from_there_Å": 0.14, "s_electrons_gained_in_r²SCAN": 0.07, "initial-state_shift_in_r²SCAN_eV": 0.12, "of_which_the_change_from_the_perfect_film_eV": 0.26, "shift_with_the_hole_eV": {"r²SCAN": -0.42, "LAK": -0.43, "HSE06": -0.44}}, {"line": "Zn 2p of atom 64", "is": "a metal with a share of the trapped electrons", "neighbours": "O at 1.89 and 2.01 Å; nearest metal Ga at 2.48 Å", "from_the_defect_Å": 1.63, "in_the_perfect_film": "O at 1.89, 1.89 and 1.93 Å; nearest metal Ga at 2.88 Å", "moved_from_there_Å": 0.3, "s_electrons_gained_in_r²SCAN": 0.06, "initial-state_shift_in_r²SCAN_eV": 1.35, "of_which_the_change_from_the_perfect_film_eV": 0.54, "shift_with_the_hole_eV": {"r²SCAN": 0.66, "LAK": 0.62, "HSE06": 0.65}}], "other_atoms_within_4_Å": {"columns": "the atom (and its neighbours), its distance from the defect in Å, its initial-state shift in r²SCAN, and the change in that from the perfect film, in eV", "rows": ["Zn 62 (3 O, was 5 O) 1.78 0.78 0.91", "O 91 (InGaZn) 2.54 -0.05 0.19", "Zn 58 (4 O) 2.71 0.12 0.19", "O 123 (InGaZn) 2.84 -0.32 -0.04", "O 146 (Zn4) 2.89 -0.18 0.06", "O 87 (Ga2Zn) 2.94 0.19 -0.18", "O 139 (Ga2Zn) 3.03 0.02 0.13", "O 106 (GaZn2) 3.12 -0.28 0.14", "O 107 (Ga2Zn) 3.25 -0.10 -0.13", "Zn 48 (4 O) 3.27 -0.33 0.06", "Ga 34 (4 O) 3.27 -0.10 0.07", "O 95 (InGaZn2) 3.42 0.77 -0.12", "In 5 (5 O) 3.45 -0.07 0.00", "O 99 (Ga2Zn) 3.46 0.18 0.07", "Zn 54 (4 O) 3.65 0.27 0.01", "O 124 (InZn2, was InZn3) 3.70 0.02 -0.19", "O 148 (Ga2Zn) 3.84 0.22 0.02", "Zn 60 (4 O) 3.84 -0.06 -0.07"]}, "initial-state_shifts_in_r²SCAN_of_the_cell's_95_O": {"mean_change_from_the_perfect_film_of_the_12_within_4_Å_eV": 0.02, "greatest_eV": {"here": 0.8, "at_the_same_sites_in_the_perfect_film": 0.9}, "number_over_+0.8_eV": {"here": 1, "at_the_same_sites_in_the_perfect_film": 1}}, "mean_seconds_for_one_hole_on_16_vCPUs,_with_the_last_two_starting_from_r²SCAN's_orbitals": {"the start in PBEsol": 366, "r²SCAN": 554, "LAK": 591, "HSE06": 3139}, "run_times": ["r²SCAN ground state, with core levels and field gradients, in VASP, 2 runs (167 to 168 atoms): 577 to 633 s each on 16 vCPUs (AMD EPYC).", "single points with a core hole in r²SCAN, then LAK, then HSE06, in VASP, 3 runs (167 atoms): 4,452 to 4,779 s each on 16 vCPUs (AMD EPYC, Intel Xeon).", "LAK ground state, with core levels and field gradients, in VASP (167 atoms): 1,050 s on 16 vCPUs (Intel Xeon).", "HSE06 ground state, with core levels and field gradients, in VASP (167 atoms): 2,894 s on 16 vCPUs (AMD EPYC)."]}